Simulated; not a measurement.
{"formula": "AgPd6Se8", "space_group": "R-3", "property": "orbital make-up of the electronic states", "method": {"name": "r²SCAN, with Löwdin's projections of the states", "program": "our DFT code", "known_error": "In our tests on 61 crystals, our DFT code and VASP agreed within 0.05 eV on a centre and 1 point on a share nine times in ten, but another choice of orbitals often changes a share by 10 to 60% of itself, and typically moves a centre by 0.1 eV, or by 0.3 for an early metal's d and 0.7 for a metal's p."}, "notes": ["Our DFT code projects the states on free atoms' orbitals, made orthogonal by Löwdin's method, and our own script averages over energy, so counts and shares are approximate.", "A shell's centre is the mean energy of the middle 80% of its filled states, over all its element's atoms, and its marks are the means around their 10% and 90% points. Its count includes its share of the bonds, so a formally empty shell has one too.", "Energies are from the Fermi level, and states are counted down to −12 eV, or −17 for Se 4p. A shell may have gaps between its marks, so its centre is a mean and needn't be a level. Weight in a distant band can pull a mark far out, and the centre too.", "Densities of states are of both spins, and are converged to about 5%, except beside narrow peaks and in dips. Those at the Fermi level are averaged over about 0.1 eV, so beside a steep edge they take in its tail.", "The rest of the states lies in shells that aren't named, such as most elements' outer s, or in no orbital, as between the atoms. Most metals' empty p shells aren't projected on, so their neighbours' counts and shares take in part of that weight.", "These states are calculated without spin–orbit coupling, which would split Se 4p."], "values": {"filled_shells": {"Ag 4d": {"electrons_per_atom": 9.8, "centre_eV": -3.93, "lower_mark_eV": -5.1, "upper_mark_eV": -3.0}, "Pd 4d": {"electrons_per_atom": 9.0, "centre_eV": -3.45, "lower_mark_eV": -5.4, "upper_mark_eV": -1.5}, "Se 4p": {"electrons_per_atom": 4.3, "centre_eV": -3.65, "lower_mark_eV": -6.0, "upper_mark_eV": -0.9}}, "states_at_the_fermi_level_per_eV_per_atom": 0.51, "mean_states_per_eV_per_atom_in_ranges_from_the_fermi_level": {"−1.5 to 0 eV": 0.58, "−0.3 to 0 eV": 0.52, "0 to 0.3 eV": 0.57, "0 to 1.5 eV": 0.61}, "shares_at_the_fermi_level_percent": {"Se 4p": 55, "Pd 4d": 35, "Ag 4d": 1, "the rest": 9}, "states_at_the_fermi_level_per_eV_per_atom_of_its_element": {"Ag 4d": 0.046, "Pd 4d": 0.45, "Se 4p": 0.52}}, "structure": {"cell": {"a": 9.806, "c": 11.305}, "sites": [["Ag", "3a", 0, 0, 0], ["Pd", "18f", 0.0294, 0.196, 0.3853], ["Se", "6c", 0, 0, 0.2318], ["Se", "18f", 0.0137, 0.4049, 0.2528]], "relaxed_in": "r²SCAN", "starting_structure": "a calculated one from the Alexandria database"}, "ground_state": {"method": "r²SCAN", "program": "our DFT code", "energy_above_hull_meV_per_atom": 106, "magnetic_order": "none"}, "notes_on_the_results": {"notes": ["Within 1.5 eV of the Fermi level the density of states, per eV and atom and averaged over about 0.1 eV, is highest (1.04) at −1.45 eV. Within 1.5 eV of the Fermi level it is lowest (0.23) at +0.45 eV."]}, "run_times": {"this_property": ["Our DFT code, r²SCAN single point with density of states (15 atoms, 6×6×6 k-mesh, 10×10×10 k-mesh for the density of states): 94 s on 16 vCPUs (Intel Xeon)."]}}